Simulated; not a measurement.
{"formula": "K2NaMoF6", "space_group": "Fm-3m", "property": "surface energy and band edges", "of": {"face": "(2 1 0)", "terminations": ["F (out of NaMoF4), with K2F (out of K2F2) at 0.90 Å and NaMoF4 at 1.84 Å beneath it as cut", "F (out of K2F2), with NaMoF3 (out of NaMoF4) at 0.93 Å and K2F2 at 1.87 Å beneath it as cut"]}, "method": {"name": "r²SCAN+U (U = 2.7 eV on Mo) on a slab", "program": "dft"}, "notes": ["The cut isn't flat, but goes round some atoms.", "The cut breaks 24.8 K–F (3.01 Å), 6.2 Na–F (2.20 Å) and 1.2 Mo–F (2.05 Å) bonds per nm², for the two new faces together.", "The slab's two sides differ, so its energy and stress are their means, and any pair of numbers is in the order of the terminations.", "With a U, the d or f electrons at a face may have several states, and no other was sought.", "The slab is bare and stoichiometric. A learned potential (PET-OMat) chose its cut and starting positions, from which r²SCAN+U relaxed it, with its middle held.", "The remaining notes are on the crystal's structure and ground state.", "A real form can lie above another if it is made at high pressure or temperature. DFT can also misrank two forms, as r²SCAN puts rutile above anatase, and hcp Co above bcc.", "The gap in r²SCAN+U may be too narrow, but a U on Mo or W can also open a gap in a crystal that is really a metal.", "r²SCAN+U can choose the wrong magnetic order, or give one to a crystal that really has none."], "caution": "Some of these results are doubtful; see the notes after them.", "values": {"mean_surface_energy_J_per_m2": null, "ionisation_energy_eV": null, "electron_affinity_eV": null}, "structure": {"cell": {"a": 8.498}, "sites": [["K", "8c", 0.25, 0.25, 0.25], ["Na", "4a", 0, 0, 0], ["Mo", "4b", 0.5, 0.5, 0.5], ["F", "24e", 0.2585, 0, 0]], "relaxed_in": "r²SCAN+U (U = 2.7 eV on Mo)", "starting_structure": "a measured one from the Crystallography Open Database", "slab": {"atoms": 90, "thickness_A": 17.1, "surface_cell": {"a": 8.5, "b": 10.41, "gamma": 114.1}}}, "ground_state": {"method": "r²SCAN+U", "program": "dft", "energy_above_hull_meV_per_atom": 8, "magnetic_order": "ferromagnetic", "kind_of_order_is_decided_in_this_method": false}, "notes_on_the_results": {"notes": ["More than 3.5 Å below the face, neighbouring atoms move 0.5 Å against each other as the slab relaxes, so it may no longer be a piece of this crystal. So its figures are unreliable, and none is given as a value.", "The remaining notes are on the crystal's structure and ground state.", "The crystal lies 8 meV per atom above another structure of this formula, one from Alexandria in space group P2_1/c.", "The magnetic order is undecided, since the lowest states are too close to rank with confidence.", "The gap depends on the order: in r²SCAN+U and on the same k-points, another state, with opposed spins and no net moment, has a gap that is 0.11 eV wider."], "on_the_method": {"known_error": "None applies, since it gives no value."}}, "run_times": {"this_property": ["The learned potential PET-OMat, first guess at the structure, which DFT may not use (10 atoms): 7 s on 4 vCPUs (Intel Xeon).", "The learned potential PET-OMat, screening and relaxations of candidate slabs, 4 runs (at most 96 atoms): from 71 s (1 face) to 3.0 min (8 faces) on 16 vCPUs, summing to 7.2 min.", "r²SCAN+U relaxation in a fixed cell, 8 runs (spin-polarised, cell with vacuum): from 30 s (60 atoms, 4 k-points, 5 steps) to 2.5 min (90 atoms, 4 k-points, 10 steps) on 16 vCPUs, summing to 9.9 min.", "r²SCAN+U single point, 13 runs (spin-polarised): from 28 s (40 atoms, 12 k-points, cell with vacuum) to 37 min (90 atoms, 45 k-points, cell with vacuum) on 16 vCPUs (AMD EPYC), summing to 57 min.", "r²SCAN+U single point, 7 runs (spin-polarised): from 11 s (10 atoms, 96 k-points) to 1.8 min (60 atoms, 9 k-points, cell with vacuum) on 4 vCPUs, summing to 4.7 min.", "r²SCAN+U single point with band energies, 4 runs (spin-polarised, cell with vacuum): from 78 s (60 atoms, 12 k-points, bands at 16 k-points) to 4.4 min (90 atoms, 9 k-points, bands at 15 k-points) on 16 vCPUs (AMD EPYC), summing to 11 min.", "r²SCAN+U single point with band energies, 2 runs (10 atoms, bands at 1 k-point, spin-polarised): 6 s (3×3×3 k-mesh) and 8 s (4×4×4 k-mesh) on 4 vCPUs (AMD EPYC).", "HSE06 single point with band energies (10 atoms, 3×3×3 k-mesh, bands at 2 k-points, spin-polarised): 9 s on 16 vCPUs (AMD EPYC).", "PBEsol+U single point (10 atoms, 16 k-points, spin-polarised): 4 s on 4 vCPUs (Intel Xeon 6975P-C).", "HSE06 single point (10 atoms, 3×3×3 k-mesh, spin-polarised): 9 s on 16 vCPUs (AMD EPYC).", "HSE06 single point, 3 runs (4 k-points, spin-polarised, cell with vacuum): from 88 s (40 atoms) to 3.2 min (60 atoms) on 16 vCPUs (AMD EPYC), summing to 7.2 min.", "Together these used 25 vCPU-hours.", "These runs were for 5 cuts of its faces together."]}}